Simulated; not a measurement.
{"formula": "Th11Ru12C18", "space_group": "I-43m", "property": "Bader charges", "method": {"name": "r²SCAN, with Bader's analysis of the density", "program": "our DFT code", "known_error": "In our tests on over 100 crystals, our DFT code's and VASP's mean charges of an element differed by 0.01 e in the median, and by about 0.3 e at most, in perchlorates, where our DFT code's match a calculation with all the electrons."}, "notes": ["Sites are numbered by element in the order of the structure's list, and are given only where an element's atoms differ by 0.05 e or more.", "A Bader charge is not an oxidation state: in a salt it's usually smaller, and in an alloy it also counts how the atoms share the space.", "Our own script averages the atoms' charges, and gives any maximum of the density on a bond between two like atoms of a non-metal or metalloid to those atoms.", "Electrons between the atoms, as in an electride, count as an atom's unless the density has a maximum there.", "The values leave out spin–orbit coupling."], "values": {"mean_charges_e": {"Th": 2.0, "Ru": 0.0, "C": -1.23}, "charges_of_unlike_sites_e": {"Th1": 1.66, "Th2": 1.99, "Th3": 2.06, "C1": -0.93, "C2": -1.38}, "mean_basin_volumes_Å3": {"Th": 20.3, "Ru": 16.4, "C": 11.6}}, "structure": {"cell": {"a": 10.8}, "sites": [["Th", "2a", 0, 0, 0], ["Th", "8c", 0.2028, 0.2028, 0.2028], ["Th", "12d", 0.25, 0.5, 0], ["Ru", "24g", 0.0847, 0.0847, 0.7168], ["C", "12e", 0.4346, 0, 0], ["C", "24g", 0.2387, 0.2387, 0.4518]], "relaxed_in": "r²SCAN", "starting_structure": "a measured one from the Crystallography Open Database"}, "ground_state": {"method": "r²SCAN", "program": "our DFT code", "energy_above_hull_meV_per_atom": 0, "magnetic_order": "none"}, "run_times": {"this_property": ["Our DFT code, r²SCAN single point with Bader charges (41 atoms, 6×6×6 k-mesh): 59 s on 16 vCPUs (Intel Xeon)."]}}